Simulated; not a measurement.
{"formula": "BiRhBr6", "space_group": "C2", "property": "refractive index and optical absorption", "method": {"name": "r²SCAN+rVV10 by independent particles, moved to HSE06's gap, without excitons, local fields, phonons or spin–orbit coupling", "program": "dft", "known_error": "In our tests on 54 crystals with direct gaps over 1.2 eV, it missed the refractive index measured below the gap by 3% on average, while Abbe numbers were about a quarter too high, and absorption near the edge was often only half the measured."}, "notes": ["Local fields would lower the index and the absorption most for light polarised perpendicular to its layers. In our tests on four layered semiconductors, that index less the one within the layers was 0.2 to 0.6 too high, so a large birefringence may be half the real one, and a small one many times too small or of the wrong sign. If p, d or f levels of Bi form a band edge, spin–orbit coupling mixes them, which can brighten a weak or forbidden transition, though not one that parity forbids, and can shrink the spread between polarisations.", "The onsets share the error of HSE06's gap. In our tests on 13 compounds of Ru, Rh or Os without moments, to which it gave under 2.3 eV, HSE06's gap was always wider than the measured one, by 0.35 eV on average.", "Coordinates of k are in the reciprocal axes of the conventional cell.", "The remaining notes are on the crystal's structure and ground state.", "In our tests on compounds of Rh, Ir, Pd, Pt or Au with oxygen or a halogen, the gap in r²SCAN+rVV10 was typically 30 to 50% narrower than HSE06's, which may itself be too wide."], "caution": "Some of these results are doubtful; see the notes after them.", "values": {"refractive_index_at_long_wavelengths": 2.3, "electronic_permittivity": 5.31, "refractive_index_at_589_nm": 2.47, "refractive_index_at_589_nm_by_polarisation": {"at 32° from c": 2.41, "along b": 2.5, "at 12° from a": 2.5}, "birefringence_at_long_wavelengths": 0.077, "birefringence_at_589_nm": 0.093, "abbe_number": null, "onset_of_direct_absorption_at_1_per_μm_eV": 2.54, "onset_above_band_gap_eV": 0.28, "onset_of_direct_absorption_at_10_per_μm_eV": 3.19, "direct_absorption_at_589_nm_per_μm": 0, "efficiency_of_an_ideal_solar_cell_0.5_μm_thick_by_direct_absorption_percent": 9.8}, "structure": {"cell": {"a": 6.79, "b": 11.78, "c": 6.545, "beta": 109.93}, "sites": [["Bi", "2a", 0, 0, 0], ["Rh", "2a", 0, 0.6676, 0], ["Br", "4c", 0.2206, 0.6717, 0.7629], ["Br", "4c", 0.2311, 0.8125, 0.249], ["Br", "4c", 0.2219, 0.5182, 0.2453]], "relaxed_in": "r²SCAN+rVV10", "starting_structure": "a calculated one from the Open Quantum Materials Database"}, "ground_state": {"method": "r²SCAN+rVV10", "program": "dft", "energy_above_hull_meV_per_atom": 32, "magnetic_order": "none"}, "notes_on_the_results": {"notes": ["Every transition is moved up by 0.93 eV, which makes the least direct gap 2.50 eV, as in HSE06. The band gap in HSE06 is 2.26 eV, and without phonons nothing is absorbed between the two.", "The transition across r²SCAN+rVV10's least direct gap, at a point near k = (0.01, 0.73, 0.49), is weak: its Kane energy 2|p|²/m is 0.01 eV, as a mean over polarisations. The first transition at that point whose mean Kane energy is 1 eV or more lies 2.26 eV higher.", "Some polarisation reaches 1 per μm at 2.53 eV, and at 2.63 eV all of them do, a spread of 0.10 eV. The first polarisation lies at 32° from a and the last at 48° from c, 86° apart.", "Up to 9 eV, the mean ε₂, smoothed by 0.1 eV, has peaks of 10 at 5.8 eV and 1.4 at 7.9 eV.", "The mean index rises by 0.2180 from 656 to 486 nm, for an Abbe number of 6.8, which doesn't count, since the crystal absorbs at or near those wavelengths.", "Sunlight (AM1.5G) offers 9.6 mA/cm² above the band gap of 2.26 eV, of which a film 500 nm thick on a mirror, with no reflection at its front, absorbs 5.5 by direct transitions. With only the radiative loss of a perfect absorber with that gap, a film's efficiency would be 9.8%.", "Spin–orbit coupling, which is left out, narrows the least direct gap by 0.16 eV, and may move the onsets by as much."]}, "run_times": {"this_property": ["HSE06 single point with band energies (8 atoms, 4×4×4 k-mesh, bands at 5 k-points): 33 s on 16 vCPUs (Intel Xeon).", "r²SCAN+rVV10 single point with independent-particle optics (8 atoms, 80 k-points, 86 bands, k·p interpolation between the k-points): 88 s on 4 vCPUs (Intel Xeon).", "r²SCAN+rVV10 single point with independent-particle optics (8 atoms, 80 k-points, 1 k-point for the optics, 21 empty bands): 51 s on 4 vCPUs (Intel Xeon).", "Together these used 18 vCPU-minutes."]}}